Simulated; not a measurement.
{"material": "amorphous Si₆₈H₃₂ at 1.885 g/cm³", "family": "covalent amorphous films", "design": {"base": "Si", "second": "H", "second_percent": 32, "third": null, "third_percent": 0, "fourth": null, "fourth_percent": 0, "packing": 87}, "nominal_atomic_percent": {"H": 32.0, "Si": 68.0}, "method": "One cell of this glass, which learned potentials quenched from the melt and DFT then relaxed. One cell's values scatter about the glass's. Springs hindered gas molecules from forming while it was hot, and where there is Si they also hinder any O from bonding to C or H. The density is an input. So fast a quench leaves far more dangling bonds than a real film has, and the composition may really crystallise or unmix. VASP then calculated the cells in r²SCAN+rVV10 at one k-point, without spin. A cell counts as relaxed if no force is over 0.15 eV/Å. A learned potential proposes how the ions follow a strain or a field, and directions in which it slides are pinned. That can leave one cell's modulus a fifth too high. The moduli are Voigt's averages, an upper bound. Neighbours are counted within 0.4 Å of the sum of their covalent radii but not across four-membered rings, and their means are over the atoms other than hydrogen. The mean bond length averages each kind of bond's median, and leaves out bonds to hydrogen. The formation energy is from the elements' crystals and molecules, whose runs had their own cutoff and k-meshes, with no correction. The electrons' responses are plain r²SCAN's. The spectrum is of independent electrons on a finer mesh, with the empty bands raised by HSE06's shift. The index is at 633 nm, from ε∞ in a finite field, with that spectrum's dispersion. A defect's absorption can pull a cell's index below √ε∞.", "check_against_measurements": {"summary": "Against measurements on deposited films, at their measured densities, this method's mean error, and its root-mean-square error in a change, were: Young's modulus 15% high and 31% (9 cases, and 4 with no value); index 31% high and 76% (10 cases, and 7 with no value); dielectric constant κ 4% low and 23% (13 cases, and 1 with no value). Over amorphous materials of all sorts, they were 1% high and 2% for 50 bond lengths, and 1% high and 13% for 53 coordination numbers. The index did no better than predicting no change. No formation energy or thermal conductivity was compared.", "properties": {"Young's modulus": {"bar": "missed, with an error in a change of 31%, against a bar of 22% and 143% for predicting no change", "least_change_taken_as_resolved": "37%"}, "dielectric constant κ": {"bar": "missed, with an error in a change of 23%, against a bar of 15% and 40% for predicting no change", "least_change_taken_as_resolved": "27%"}, "mean bond length": {"bar": "missed, with an error in a change of 2.7% among films, against a bar of 2% and 22% for predicting no change", "least_change_taken_as_resolved": "4%"}, "mean coordination number": {"bar": "missed, with an error in a change of 13% (15% among films), against a bar of 10% and 69% for predicting no change", "least_change_taken_as_resolved": "17%"}}, "failed": {"refractive index": "an error in a change of 76%, against a bar of 3.5% and 18% for predicting no change"}}, "caution": "Some of these results are doubtful; see the notes after them.", "atoms_in_the_cell": {"H": 42, "Si": 89}, "density_g_per_cm3": 1.885, "youngs_modulus_gpa": 60.208, "mean_coordination": 4.034, "mean_bond_length_angstrom": 2.354, "formation_energy_ev_per_atom": 0.204, "pressure_gpa": 0.257, "bulk_modulus_gpa": 39.103, "shear_modulus_gpa": 24.211, "hse06_gap_between_levels_at_gamma_ev": 0.245, "failures": ["It gave no response to a field. Its gap in r²SCAN is under 0.25 eV, which is too narrow for a finite field."], "structure_from_the_learned_potential": {"cubic_cell_side_angstrom": 13.083, "positions_angstrom": {"H": [[6.635, 9.807, 3.321], [6.616, 10.617, 12.954], [10.129, 3.542, 11.703], [1.775, 12.241, 6.374], [0.234, 12.881, 2.108], [10.555, 11.695, 12.398], [10.054, 1.146, 10.813], [1.995, 8.136, 5.21], [12.037, 4.957, 11.375], [12.189, 11.418, 9.572], [2.969, 10.477, 8.874], [11.842, 2.582, 10.05], [11.209, 4.278, 4.752], [12.654, 11.53, 5.77], [4.424, 9.445, 10.972], [3.165, 11.682, 0.337], [9.403, 10.681, 1.153], [6.475, 11.91, 10.346], [4.086, 11.168, 5.986], [2.832, 5.84, 8.832], [4.363, 9.471, 7.379], [7.25, 11.75, 1.974], [1.079, 10.592, 10.904], [4.665, 12.275, 11.866], [2.384, 12.084, 3.158], [9.122, 9.82, 10.473], [10.509, 10.087, 7.479], [5.949, 8.734, 1.311], [12.217, 5.272, 9.295], [12.76, 7.828, 6.901], [3.035, 9.855, 3.886], [5.942, 0.317, 0.664], [8.305, 1.61, 0.146], [8.376, 12.659, 9.615], [5.946, 10.183, 9.021], [11.694, 10.211, 4.884], [6.182, 7.446, 10.51], [12.337, 7.428, 10.256], [4.794, 7.423, 6.402], [1.263, 7.272, 8.934], [0.707, 3.952, 8.125], [5.045, 10.882, 1.492]], "Si": [[3.862, 0.997, 5.179], [6.325, 5.277, 2.043], [10.614, 8.186, 12.762], [2.561, 2.136, 9.895], [7.436, 9.738, 6.438], [12.505, 1.163, 12.824], [0.787, 6.705, 0.902], [10.457, 12.127, 2.614], [9.121, 9.222, 1.114], [0.25, 9.837, 2.151], [3.452, 11.886, 8.96], [11.248, 12.399, 0.434], [1.86, 13.046, 10.402], [1.091, 3.37, 4.511], [0.709, 3.949, 2.196], [2.972, 1.397, 1.249], [8.336, 1.723, 1.637], [11.53, 1.315, 10.769], [6.422, 2.879, 2.383], [2.423, 0.48, 3.356], [8.151, 6.069, 5.814], [6.75, 2.108, 8.41], [3.768, 10.437, 0.887], [7.632, 0.245, 4.786], [1.337, 9.272, 11.551], [11.349, 10.092, 3.446], [10.301, 1.334, 7.566], [5.225, 1.622, 0.797], [8.205, 12.668, 2.652], [4.095, 5.599, 1.348], [6.538, 6.592, 4.124], [6.447, 3.087, 6.307], [5.1, 12.442, 10.46], [1.604, 0.184, 12.771], [9.864, 3.632, 7.941], [4.248, 5.385, 8.799], [7.897, 4.01, 9.176], [7.109, 4.246, 11.398], [6.927, 9.242, 0.322], [3.792, 6.589, 12.328], [12.602, 5.956, 2.708], [0.306, 11.844, 1.016], [12.096, 3.057, 0.922], [4.932, 1.615, 9.852], [12.057, 6.611, 6.394], [4.55, 4.394, 6.684], [2.8, 2.893, 6.078], [7.355, 8.841, 4.202], [4.712, 4.845, 11.03], [7.249, 7.681, 11.787], [12.659, 0.916, 7.724], [9.919, 6.057, 0.367], [6.997, 12.08, 6.666], [12.76, 12.793, 9.656], [9.582, 7.253, 8.823], [5.753, 7.138, 8.897], [5.597, 2.625, 11.812], [1.56, 5.869, 11.868], [2.642, 3.693, 0.913], [3.623, 8.968, 12.14], [9.613, 8.443, 3.352], [7.649, 6.111, 8.15], [12.911, 8.688, 0.179], [10.04, 7.482, 5.542], [9.536, 8.982, 7.22], [0.738, 7.423, 10.312], [11.186, 0.97, 3.722], [2.624, 7.09, 2.35], [5.936, 1.819, 4.461], [4.526, 12.37, 6.751], [8.687, 3.769, 5.858], [2.354, 6.801, 4.639], [10.272, 6.231, 2.645], [0.386, 5.575, 4.867], [11.176, 5.559, 8.276], [5.709, 9.212, 7.923], [11.124, 4.403, 12.404], [8.255, 0.265, 8.299], [1.313, 2.604, 7.922], [2.538, 9.404, 2.558], [0.356, 1.156, 4.293], [4.535, 6.344, 5.398], [10.359, 2.613, 2.343], [9.296, 8.381, 10.847], [2.598, 3.788, 11.621], [9.979, 4.285, 3.892], [0.406, 12.723, 6.037], [9.587, 1.432, 5.367], [7.614, 5.763, 0.02]]}}, "structure_relaxed_by_dft": {"cubic_cell_side_angstrom": 13.083, "positions_angstrom": {"H": [[6.64, 9.834, 3.343], [6.542, 10.587, 12.964], [10.2, 3.51, 11.735], [1.813, 12.317, 6.43], [0.259, 12.914, 2.083], [10.64, 11.719, 12.313], [10.057, 1.197, 10.811], [1.934, 8.107, 5.166], [12.109, 4.929, 11.352], [12.168, 11.415, 9.591], [2.952, 10.466, 8.836], [11.887, 2.594, 10.026], [11.186, 4.304, 4.74], [12.736, 11.472, 5.77], [4.408, 9.462, 10.956], [3.155, 11.664, 0.385], [9.324, 10.74, 0.777], [6.477, 11.936, 10.356], [4.096, 11.157, 5.992], [2.803, 5.839, 8.855], [4.421, 9.527, 7.402], [7.246, 11.761, 1.93], [1.118, 10.598, 10.877], [4.641, 12.272, 11.885], [2.4, 12.072, 3.17], [9.066, 9.815, 10.47], [10.53, 10.081, 7.492], [5.933, 8.673, 1.347], [12.177, 5.237, 9.381], [12.761, 7.805, 6.964], [3.055, 9.833, 3.905], [5.98, 0.298, 0.693], [8.28, 1.612, 0.147], [8.398, 12.658, 9.634], [6.041, 10.143, 9.091], [11.684, 10.248, 4.884], [6.212, 7.404, 10.478], [12.304, 7.422, 10.242], [4.698, 7.451, 6.406], [1.263, 7.251, 8.948], [0.667, 3.983, 8.063], [5.05, 10.864, 1.521]], "Si": [[3.874, 0.993, 5.179], [6.357, 5.296, 2.061], [10.602, 8.202, 12.756], [2.531, 2.147, 9.888], [7.456, 9.723, 6.439], [12.513, 1.189, 12.832], [0.785, 6.733, 0.91], [10.462, 12.111, 2.565], [9.088, 9.294, 1.081], [0.266, 9.835, 2.173], [3.442, 11.872, 8.959], [11.276, 12.395, 0.398], [1.848, 13.049, 10.373], [1.054, 3.352, 4.537], [0.74, 3.979, 2.234], [2.982, 1.375, 1.23], [8.349, 1.723, 1.641], [11.538, 1.349, 10.781], [6.44, 2.888, 2.396], [2.431, 0.474, 3.352], [8.169, 6.082, 5.812], [6.724, 2.103, 8.426], [3.776, 10.415, 0.907], [7.624, 0.237, 4.781], [1.327, 9.278, 11.54], [11.346, 10.084, 3.442], [10.292, 1.337, 7.543], [5.243, 1.595, 0.82], [8.205, 12.654, 2.635], [4.118, 5.591, 1.318], [6.524, 6.614, 4.15], [6.459, 3.119, 6.329], [5.085, 12.437, 10.474], [1.592, 0.19, 12.748], [9.834, 3.623, 7.949], [4.223, 5.385, 8.795], [7.874, 4.01, 9.184], [7.084, 4.284, 11.411], [6.884, 9.217, 0.339], [3.774, 6.593, 12.295], [12.611, 5.993, 2.719], [0.327, 11.838, 1.021], [12.134, 3.07, 0.957], [4.909, 1.621, 9.865], [12.033, 6.596, 6.455], [4.524, 4.392, 6.681], [2.785, 2.879, 6.071], [7.363, 8.844, 4.2], [4.7, 4.822, 11.022], [7.256, 7.672, 11.817], [12.638, 0.899, 7.722], [9.964, 6.049, 0.333], [7.0, 12.078, 6.68], [12.729, 12.793, 9.676], [9.576, 7.249, 8.838], [5.762, 7.113, 8.867], [5.628, 2.599, 11.829], [1.532, 5.864, 11.899], [2.659, 3.686, 0.924], [3.622, 8.969, 12.132], [9.611, 8.45, 3.333], [7.654, 6.103, 8.13], [12.9, 8.719, 0.178], [10.073, 7.492, 5.525], [9.562, 8.966, 7.231], [0.71, 7.409, 10.318], [11.18, 0.949, 3.696], [2.629, 7.056, 2.346], [5.947, 1.837, 4.474], [4.524, 12.366, 6.767], [8.703, 3.782, 5.83], [2.307, 6.761, 4.622], [10.283, 6.276, 2.606], [0.328, 5.548, 4.906], [11.167, 5.528, 8.331], [5.757, 9.216, 7.955], [11.2, 4.404, 12.401], [8.258, 0.266, 8.319], [1.267, 2.617, 7.913], [2.55, 9.372, 2.58], [0.353, 1.131, 4.285], [4.5, 6.358, 5.4], [10.366, 2.636, 2.349], [9.299, 8.382, 10.848], [2.567, 3.783, 11.631], [9.957, 4.343, 3.857], [0.424, 12.709, 6.039], [9.585, 1.435, 5.35], [7.655, 5.762, 0.05]]}}, "notes_on_the_results": {"known_limit": "A later test found that the cells of amorphous Si₆₈H₃₂ at 1.885 g/cm³ (a packing of 87) have partly unmixed. On average, Si is 88% of the atoms in a cell's richer half and 51% in the other, where a random mix would give about 75% and 61%. The means over the cells may therefore depend on their size, and needn't be a uniform film's. "}, "run_times": ["melt and quenches on learned NEPs in LAMMPS, and an anneal on PET-MAD-S 1.6, 6 runs (131 to 132 atoms): 3,021 to 3,714 s each on 4 vCPUs (Intel Xeon).", "r²SCAN+rVV10 relaxation in VASP, 6 runs (131 to 132 atoms): 345 to 877 s each on 16 vCPUs (AMD EPYC, Intel Xeon).", "r²SCAN response to a field in VASP, with no result, 3 runs: 47 to 68 s each on 16 vCPUs (AMD EPYC, Intel Xeon).", "r²SCAN+rVV10 elastic constants in VASP, 5 runs (131 atoms): 547 to 1,745 s each on 16 vCPUs (AMD EPYC, Intel Xeon).", "HSE06 levels in VASP, 4 runs (131 atoms): 91 to 720 s each on 16 vCPUs (AMD EPYC).", "r²SCAN optical spectrum in VASP, 4 runs (131 atoms): 366 to 469 s each on 16 vCPUs (AMD EPYC, Intel Xeon).", "r²SCAN response to a field in VASP (131 atoms): 1,344 s on 16 vCPUs (AMD EPYC).", "r²SCAN response to a field in VASP (again, by damped steps, as the Born charges had missed their sum rule) (131 atoms): 1,950 s on 16 vCPUs (Intel Xeon).", "r²SCAN+rVV10 force constants in VASP (131 atoms): 376 s on 16 vCPUs (Intel Xeon).", "r²SCAN+rVV10 elastic constants in VASP, with no result: 596 s on 16 vCPUs (Intel Xeon)."]}